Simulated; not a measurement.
{"material": "amorphous Ca₀.₆Si₀.₄O₁.₄ on Si", "family": "amorphous insulators on silicon, germanium and other cubic channels", "design": {"channel": "Si", "host": "Ca", "guest": "Si", "share": 0.4, "nitrogen": 0}, "what": "one periodic stack of amorphous Ca₀.₆Si₀.₄O₁.₄ and Si(001), with two interfaces", "formula": "Ca31O89Si109", "method": "A stack is periodic, with two abrupt interfaces on Si(001), and has no native oxide, interlayer, hydrogen or fixed charge. The insulator has just enough extra anions to take the electrons of the faces' cut bonds. The insulator was melted and quenched between the faces by the learned potential PET-MAD, with every mass set to 25 u, under restraints that keep the channel whole, its back bonds free of anions, the anions apart and the film unpolarised. Then r²SCAN relaxed it for up to about eight steps at one k-point, with the channel's inner planes held, and lined up the two sides by the potentials at their atoms. The insulator's edges are medians over 6 cells of the glass alone, which PET-MAD quenched and r²SCAN relaxed. They are from PBE0 with 1/ε∞ of exact exchange, in one snapshot of PET-MAD's zero-point and 300 K vibrations. The channel's edges are HSE06's at r²SCAN's lattice, with the valence edge raised as spin–orbit coupling raises r²SCAN's. The code is our DFT code, but for the channel's lattice and spin–orbit shift and the glass's ε∞, which are VASP's.", "check_against_measurements": {"summary": "This method failed its check, against internal photoemission from one group on 12 channels and photoemission from seven groups on silicon. Between channels, a change in the insulator's conduction edge over the channel's valence edge was 0.68 eV off (root mean square), where 0.5 was allowed and predicting no change gives 0.70. A change of insulator was 0.69 eV off for electrons, against 0.64, and 0.87 for holes, against 0.92. Without silica, both were about twice as far off as predicting no change. Against internal photoemission, the conduction edges of insulators other than silica lay 0.5 eV too low on silicon, on average, and 0.5 eV too high on germanium. Barriers for holes were 0.7 eV too high on average, and Al₂O₃'s and HfO₂'s on silicon 0.9 to 2.3 eV too high. Nine of the alloy channels weren't compared, SiGe among them. The channel's gap, which the barrier for electrons subtracts, is unchecked, as are the density, the permittivity and the bonds.", "properties": {}}, "caveats": ["The potential feels no long-range field, and it sets where the ions near the interface end up, and so the interface's dipole. Melting eight pairs again in r²SCAN moved their mean barriers by up to 0.7 eV, and the standard errors leave that out.", "A stack has a gap if r²SCAN gives it over 0.3 eV at its one k-point. The others are averaged in, and the mean is unsound if they are the majority.", "By our own rule, a cell is partly crystallised if its cations' strongest Bragg peak is over half a perfect crystal's. Glassy ones have 0.15 to 0.4 of it, and some lie between.", "The hybrid's gaps of these glasses can miss those of real films by about 2 eV either way. Silica's is 9.9 eV against a measured 8.9 (Afanas'ev and Stesmans, 2000)."], "this_stack": {"electron_barrier_ev": 2.063, "hole_barrier_ev": 3.595, "r2scan_gap_at_one_k_point_ev": 1.162}, "mean_of_all_stacks": {"electron_barrier_ev": 1.886, "hole_barrier_ev": 3.772, "percent_with_a_gap": 100.0}, "partly_crystallised": false, "strongest_bragg_peak_of_the_cations": 0.152, "mean_atom_of_the_channel_faces": {"bonds_to_insulator_anions": 2.0, "bonds_to_insulator_cations": 0.0, "bonds_along_the_face": 0.0, "share_with_under_four_bonds": 0.0}, "largest_force_left_ev_angstrom": 0.089, "quench_ps": 13.8, "structure_from_learned_potential": {"lattice_angstrom": [[10.88, 0.0, 0.0], [0.0, 10.88, 0.0], [0.0, 0.0, 33.363]], "sites_fractional": [["Si", 0.0239, 0.0088, 0.41], ["Si", 0.2399, 0.2241, 0.4122], ["Si", 0.0196, 0.5202, 0.4079], ["Si", 0.2354, 0.7295, 0.4018], ["Si", 0.5173, 0.0137, 0.4078], ["Si", 0.7192, 0.2259, 0.4114], ["Si", 0.5305, 0.5187, 0.4139], ["Si", 0.7358, 0.7317, 0.4103], ["Si", 0.1291, 0.3698, 0.3712], ["Si", 0.377, 0.1243, 0.3676], ["Si", 0.1255, 0.8751, 0.3648], ["Si", 0.3865, 0.6178, 0.3686], ["Si", 0.6241, 0.3733, 0.3692], ["Si", 0.8718, 0.1199, 0.3721], ["Si", 0.6288, 0.8727, 0.3684], ["Si", 0.8743, 0.6238, 0.3672], ["Si", 0.9975, 0.2487, 0.3292], ["Si", 0.2528, 0.0014, 0.3258], ["Si", 0.9969, 0.7496, 0.3257], ["Si", 0.2516, 0.4965, 0.3281], ["Si", 0.4988, 0.2525, 0.3268], ["Si", 0.7524, 0.9989, 0.3274], ["Si", 0.5008, 0.7511, 0.3269], ["Si", 0.7494, 0.497, 0.3269], ["Si", 0.125, 0.125, 0.2853], ["Si", 0.375, 0.375, 0.2853], ["Si", 0.125, 0.625, 0.2853], ["Si", 0.375, 0.875, 0.2853], ["Si", 0.625, 0.125, 0.2853], ["Si", 0.875, 0.375, 0.2853], ["Si", 0.625, 0.625, 0.2853], ["Si", 0.875, 0.875, 0.2853], ["Si", 0.0, 0.0, 0.2446], ["Si", 0.25, 0.25, 0.2446], ["Si", 0.0, 0.5, 0.2446], ["Si", 0.25, 0.75, 0.2446], ["Si", 0.5, 0.0, 0.2446], ["Si", 0.75, 0.25, 0.2446], ["Si", 0.5, 0.5, 0.2446], ["Si", 0.75, 0.75, 0.2446], ["Si", 0.125, 0.375, 0.2038], ["Si", 0.375, 0.125, 0.2038], ["Si", 0.125, 0.875, 0.2038], ["Si", 0.375, 0.625, 0.2038], ["Si", 0.625, 0.375, 0.2038], ["Si", 0.875, 0.125, 0.2038], ["Si", 0.625, 0.875, 0.2038], ["Si", 0.875, 0.625, 0.2038], ["Si", 0.0, 0.25, 0.163], ["Si", 0.25, 0.0, 0.163], ["Si", 0.0, 0.75, 0.163], ["Si", 0.25, 0.5, 0.163], ["Si", 0.5, 0.25, 0.163], ["Si", 0.75, 0.0, 0.163], ["Si", 0.5, 0.75, 0.163], ["Si", 0.75, 0.5, 0.163], ["Si", 0.125, 0.125, 0.1223], ["Si", 0.375, 0.375, 0.1223], ["Si", 0.125, 0.625, 0.1223], ["Si", 0.375, 0.875, 0.1223], ["Si", 0.625, 0.125, 0.1223], ["Si", 0.875, 0.375, 0.1223], ["Si", 0.625, 0.625, 0.1223], ["Si", 0.875, 0.875, 0.1223], ["Si", 0.0011, 0.0026, 0.081], ["Si", 0.2481, 0.2505, 0.0814], ["Si", 0.0025, 0.5021, 0.08], ["Si", 0.2448, 0.753, 0.0821], ["Si", 0.505, 0.0018, 0.0811], ["Si", 0.7496, 0.2469, 0.0815], ["Si", 0.4955, 0.5072, 0.0837], ["Si", 0.7565, 0.7441, 0.0814], ["Si", 0.1258, 0.374, 0.0389], ["Si", 0.3818, 0.1351, 0.0414], ["Si", 0.132, 0.8845, 0.04], ["Si", 0.3723, 0.6312, 0.0427], ["Si", 0.6227, 0.3844, 0.046], ["Si", 0.8733, 0.1201, 0.039], ["Si", 0.6371, 0.873, 0.0423], ["Si", 0.8826, 0.6286, 0.037], ["Si", 0.971, 0.2726, 0.0002], ["Si", 0.2838, 0.9901, 0.0009], ["Si", 0.9917, 0.7813, 0.9987], ["Si", 0.2762, 0.4836, 0.0022], ["Si", 0.49, 0.2844, 0.0026], ["Si", 0.7696, 0.9725, 0.9966], ["Si", 0.4865, 0.7742, 0.0056], ["Si", 0.7599, 0.4815, 0.0034], ["O", 0.0011, 0.2381, 0.9541], ["O", 0.3319, 0.2615, 0.8277], ["Si", 0.2819, 0.7922, 0.6639], ["O", 0.5055, 0.8508, 0.8989], ["Ca", 0.043, 0.2978, 0.6385], ["O", 0.2688, 0.7791, 0.4475], ["O", 0.6922, 0.5169, 0.9606], ["Ca", 0.3765, 0.8277, 0.5641], ["O", 0.7073, 0.8712, 0.6983], ["O", 0.3799, 0.6138, 0.5691], ["O", 0.7299, 0.3875, 0.8972], ["O", 0.8478, 0.8634, 0.8587], ["Ca", 0.8489, 0.9546, 0.5045], ["O", 0.4209, 0.6566, 0.7722], ["O", 0.3742, 0.448, 0.6927], ["Ca", 0.6637, 0.7224, 0.5072], ["Ca", 0.7824, 0.541, 0.6075], ["O", 0.9015, 0.5162, 0.5506], ["Si", 0.0545, 0.4493, 0.8142], ["O", 0.9634, 0.9862, 0.6579], ["Si", 0.2447, 0.4927, 0.6731], ["Ca", 0.3408, 0.5566, 0.4978], ["Ca", 0.3841, 0.8908, 0.7476], ["O", 0.6975, 0.6595, 0.6561], ["O", 0.2948, 0.286, 0.7521], ["Si", 0.7331, 0.726, 0.6979], ["Ca", 0.9978, 0.8564, 0.7121], ["O", 0.6321, 0.6283, 0.4257], ["Ca", 0.1869, 0.6105, 0.5954], ["Ca", 0.5015, 0.6107, 0.6733], ["Si", 0.9018, 0.0008, 0.85], ["Ca", 0.3553, 0.2282, 0.577], ["Si", 0.5708, 0.3319, 0.6322], ["O", 0.1273, 0.6305, 0.4156], ["O", 0.0577, 0.9751, 0.8449], ["O", 0.6534, 0.9272, 0.5265], ["O", 0.755, 0.6225, 0.8863], ["O", 0.4255, 0.8164, 0.6747], ["O", 0.1292, 0.1166, 0.4186], ["Si", 0.7627, 0.2164, 0.5752], ["Ca", 0.2938, 0.4965, 0.7558], ["Si", 0.4516, 0.7305, 0.9206], ["O", 0.6224, 0.5812, 0.5576], ["Ca", 0.009, 0.7276, 0.468], ["Si", 0.3713, 0.8545, 0.4754], ["Ca", 0.5684, 0.9723, 0.6602], ["O", 0.0123, 0.2033, 0.6961], ["O", 0.6421, 0.6136, 0.8083], ["O", 0.8899, 0.7518, 0.5246], ["O", 0.5046, 0.1292, 0.5408], ["Ca", 0.5649, 0.2786, 0.4941], ["O", 0.9112, 0.2199, 0.587], ["Ca", 0.0793, 0.4171, 0.9144], ["Ca", 0.9485, 0.704, 0.8902], ["O", 0.9403, 0.4641, 0.7837], ["Ca", 0.9391, 0.2036, 0.7676], ["O", 0.1409, 0.4987, 0.7072], ["O", 0.4782, 0.4672, 0.4557], ["O", 0.8712, 0.695, 0.7133], ["O", 0.7071, 0.0816, 0.5852], ["O", 0.3868, 0.3909, 0.985], ["O", 0.7857, 0.1632, 0.6726], ["O", 0.2527, 0.0422, 0.9577], ["O", 0.2086, 0.267, 0.8967], ["Ca", 0.6928, 0.9907, 0.7548], ["Si", 0.7739, 0.3095, 0.6872], ["O", 0.8426, 0.0666, 0.8111], ["O", 0.0052, 0.9523, 0.455], ["O", 0.8928, 0.0289, 0.7314], ["O", 0.3082, 0.7588, 0.9367], ["O", 0.6999, 0.0264, 0.9583], ["Si", 0.3188, 0.2028, 0.8726], ["O", 0.9993, 0.0176, 0.5495], ["Ca", 0.0367, 0.8985, 0.6039], ["O", 0.6258, 0.3468, 0.6779], ["O", 0.2789, 0.6373, 0.6595], ["O", 0.4061, 0.8991, 0.9942], ["Si", 0.9159, 0.093, 0.6877], ["O", 0.1743, 0.5356, 0.8089], ["Ca", 0.2978, 0.674, 0.8395], ["O", 0.5253, 0.7097, 0.9634], ["O", 0.4476, 0.7466, 0.4979], ["O", 0.9859, 0.4598, 0.8569], ["Si", 0.5899, 0.019, 0.5591], ["Si", 0.7788, 0.5144, 0.919], ["Ca", 0.7856, 0.2026, 0.9303], ["O", 0.4498, 0.2079, 0.8939], ["O", 0.1028, 0.3037, 0.8034], ["O", 0.4482, 0.6091, 0.8929], ["O", 0.6112, 0.1214, 0.4262], ["O", 0.2882, 0.2423, 0.457], ["O", 0.9176, 0.5319, 0.9338], ["Ca", 0.9365, 0.5, 0.7192], ["Si", 0.4951, 0.5172, 0.57], ["O", 0.4471, 0.4014, 0.5428], ["Si", 0.0279, 0.1617, 0.5592], ["O", 0.2622, 0.8662, 0.8126], ["O", 0.0679, 0.7452, 0.9568], ["O", 0.7555, 0.2941, 0.4517], ["O", 0.0417, 0.2309, 0.5169], ["Ca", 0.514, 0.3994, 0.9176], ["O", 0.5132, 0.9439, 0.593], ["O", 0.9682, 0.5093, 0.4527], ["O", 0.2346, 0.8272, 0.6185], ["O", 0.5646, 0.2425, 0.9635], ["O", 0.2012, 0.43, 0.6316], ["O", 0.1498, 0.6388, 0.8922], ["O", 0.7464, 0.2545, 0.5298], ["O", 0.21, 0.544, 0.9618], ["O", 0.8607, 0.4032, 0.6612], ["O", 0.1977, 0.0893, 0.7901], ["O", 0.9015, 0.0874, 0.8898], ["Ca", 0.6558, 0.7806, 0.854], ["O", 0.4707, 0.2254, 0.6343], ["O", 0.5795, 0.8355, 0.785], ["O", 0.2962, 0.9327, 0.5081], ["O", 0.7934, 0.7872, 0.4509], ["O", 0.8833, 0.8764, 0.9832], ["O", 0.1477, 0.1779, 0.5878], ["O", 0.5152, 0.4664, 0.6177], ["O", 0.7962, 0.3233, 0.7342], ["Ca", 0.4415, 0.2382, 0.7078], ["Si", 0.188, 0.6741, 0.9367], ["Ca", 0.1, 0.0945, 0.9152], ["O", 0.9885, 0.6921, 0.5964], ["O", 0.201, 0.8381, 0.7014], ["Ca", 0.8957, 0.372, 0.4983], ["Ca", 0.1664, 0.0865, 0.4872], ["Si", 0.5685, 0.6884, 0.7744], ["Si", 0.2345, 0.2361, 0.7918], ["Si", 0.1976, 0.989, 0.8277], ["O", 0.6272, 0.6601, 0.7291], ["O", 0.4518, 0.9418, 0.4454], ["O", 0.1091, 0.6413, 0.5289], ["O", 0.8484, 0.3616, 0.994], ["Ca", 0.4904, 0.0404, 0.9348], ["O", 0.5075, 0.0505, 0.7229], ["Ca", 0.7811, 0.4799, 0.8303], ["O", 0.2712, 0.0573, 0.8653], ["O", 0.6916, 0.3187, 0.6035], ["Si", 0.9697, 0.6487, 0.5494]]}, "structure_after_r2scan": {"lattice_angstrom": [[10.88, 0.0, 0.0], [0.0, 10.88, 0.0], [0.0, 0.0, 33.363]], "sites_fractional": [["Si", 0.0217, 0.0091, 0.4074], ["Si", 0.2394, 0.2223, 0.4108], ["Si", 0.019, 0.5215, 0.4062], ["Si", 0.2324, 0.7314, 0.4006], ["Si", 0.5166, 0.0135, 0.4065], ["Si", 0.716, 0.2284, 0.4083], ["Si", 0.5264, 0.5189, 0.4113], ["Si", 0.7338, 0.7293, 0.4087], ["Si", 0.1295, 0.3701, 0.3708], ["Si", 0.376, 0.1231, 0.3668], ["Si", 0.1232, 0.8747, 0.3633], ["Si", 0.3837, 0.6205, 0.3677], ["Si", 0.6206, 0.3739, 0.3671], ["Si", 0.8704, 0.1212, 0.3709], ["Si", 0.6284, 0.8724, 0.3678], ["Si", 0.8737, 0.6234, 0.3661], ["Si", 0.9982, 0.249, 0.3286], ["Si", 0.2521, 0.0008, 0.3251], ["Si", 0.9958, 0.7486, 0.3248], ["Si", 0.251, 0.4969, 0.3275], ["Si", 0.4973, 0.251, 0.3257], ["Si", 0.7516, 0.9987, 0.3268], ["Si", 0.5006, 0.7514, 0.3263], ["Si", 0.7485, 0.4968, 0.3261], ["Si", 0.125, 0.125, 0.2853], ["Si", 0.375, 0.375, 0.2853], ["Si", 0.125, 0.625, 0.2853], ["Si", 0.375, 0.875, 0.2853], ["Si", 0.625, 0.125, 0.2853], ["Si", 0.875, 0.375, 0.2853], ["Si", 0.625, 0.625, 0.2853], ["Si", 0.875, 0.875, 0.2853], ["Si", 0.0, 0.0, 0.2446], ["Si", 0.25, 0.25, 0.2446], ["Si", 0.0, 0.5, 0.2446], ["Si", 0.25, 0.75, 0.2446], ["Si", 0.5, 0.0, 0.2446], ["Si", 0.75, 0.25, 0.2446], ["Si", 0.5, 0.5, 0.2446], ["Si", 0.75, 0.75, 0.2446], ["Si", 0.125, 0.375, 0.2038], ["Si", 0.375, 0.125, 0.2038], ["Si", 0.125, 0.875, 0.2038], ["Si", 0.375, 0.625, 0.2038], ["Si", 0.625, 0.375, 0.2038], ["Si", 0.875, 0.125, 0.2038], ["Si", 0.625, 0.875, 0.2038], ["Si", 0.875, 0.625, 0.2038], ["Si", 0.0, 0.25, 0.163], ["Si", 0.25, 0.0, 0.163], ["Si", 0.0, 0.75, 0.163], ["Si", 0.25, 0.5, 0.163], ["Si", 0.5, 0.25, 0.163], ["Si", 0.75, 0.0, 0.163], ["Si", 0.5, 0.75, 0.163], ["Si", 0.75, 0.5, 0.163], ["Si", 0.125, 0.125, 0.1223], ["Si", 0.375, 0.375, 0.1223], ["Si", 0.125, 0.625, 0.1223], ["Si", 0.375, 0.875, 0.1223], ["Si", 0.625, 0.125, 0.1223], ["Si", 0.875, 0.375, 0.1223], ["Si", 0.625, 0.625, 0.1223], ["Si", 0.875, 0.875, 0.1223], ["Si", 0.0005, 0.0025, 0.0809], ["Si", 0.2483, 0.2498, 0.081], ["Si", 0.002, 0.5014, 0.0799], ["Si", 0.245, 0.7518, 0.082], ["Si", 0.5042, 0.0013, 0.0807], ["Si", 0.7494, 0.2469, 0.0811], ["Si", 0.4958, 0.5062, 0.0832], ["Si", 0.7553, 0.7446, 0.0812], ["Si", 0.1242, 0.3728, 0.0383], ["Si", 0.3797, 0.132, 0.0405], ["Si", 0.1314, 0.8835, 0.04], ["Si", 0.3708, 0.6293, 0.0417], ["Si", 0.6207, 0.3815, 0.0449], ["Si", 0.8718, 0.119, 0.0383], ["Si", 0.6342, 0.8713, 0.0412], ["Si", 0.8802, 0.6265, 0.0368], ["Si", 0.9697, 0.271, 0.9993], ["Si", 0.2809, 0.9883, 0.9996], ["Si", 0.9897, 0.7801, 0.9996], ["Si", 0.2742, 0.4813, 0.0012], ["Si", 0.4873, 0.2808, 0.0016], ["Si", 0.7686, 0.9704, 0.9958], ["Si", 0.4832, 0.772, 0.004], ["Si", 0.7585, 0.4791, 0.0025], ["O", 0.0001, 0.2364, 0.9529], ["O", 0.3295, 0.2487, 0.8239], ["Si", 0.2688, 0.7862, 0.6607], ["O", 0.5025, 0.8421, 0.8962], ["Ca", 0.0327, 0.2892, 0.6349], ["O", 0.2667, 0.7851, 0.4456], ["O", 0.6897, 0.5153, 0.9597], ["Ca", 0.3637, 0.8251, 0.5625], ["O", 0.6971, 0.8609, 0.6948], ["O", 0.3683, 0.611, 0.5671], ["O", 0.7224, 0.3853, 0.896], ["O", 0.8406, 0.8624, 0.8569], ["Ca", 0.8409, 0.9564, 0.5002], ["O", 0.4135, 0.6431, 0.7709], ["O", 0.362, 0.4411, 0.6893], ["Ca", 0.6579, 0.7208, 0.5056], ["Ca", 0.7739, 0.5353, 0.6038], ["O", 0.8821, 0.5177, 0.544], ["Si", 0.0503, 0.4218, 0.8125], ["O", 0.9518, 0.9715, 0.6547], ["Si", 0.2309, 0.4881, 0.6714], ["Ca", 0.336, 0.5566, 0.4944], ["Ca", 0.3717, 0.8859, 0.7452], ["O", 0.6864, 0.6487, 0.6531], ["O", 0.2926, 0.2718, 0.7481], ["Si", 0.7219, 0.7154, 0.695], ["Ca", 0.9885, 0.8449, 0.7096], ["O", 0.63, 0.6258, 0.4237], ["Ca", 0.1749, 0.6037, 0.5931], ["Ca", 0.4893, 0.603, 0.6699], ["Si", 0.8956, 0.9992, 0.8474], ["Ca", 0.3477, 0.2219, 0.5707], ["Si", 0.5605, 0.3254, 0.6274], ["O", 0.127, 0.6307, 0.4154], ["O", 0.0498, 0.9727, 0.8397], ["O", 0.6463, 0.9263, 0.5216], ["O", 0.751, 0.6203, 0.8847], ["O", 0.4145, 0.8089, 0.6684], ["O", 0.1272, 0.1163, 0.4166], ["Si", 0.7543, 0.2137, 0.5701], ["Ca", 0.288, 0.4824, 0.7541], ["Si", 0.446, 0.7238, 0.9186], ["O", 0.6108, 0.579, 0.5551], ["Ca", 0.0003, 0.727, 0.4664], ["Si", 0.3697, 0.8568, 0.4739], ["Ca", 0.559, 0.9603, 0.6558], ["O", 0.0044, 0.1898, 0.6918], ["O", 0.6404, 0.6072, 0.8051], ["O", 0.8854, 0.7591, 0.5247], ["O", 0.4999, 0.1285, 0.5359], ["Ca", 0.5556, 0.2788, 0.489], ["O", 0.9026, 0.2197, 0.5822], ["Ca", 0.0768, 0.413, 0.913], ["Ca", 0.9347, 0.7178, 0.8964], ["O", 0.9365, 0.4432, 0.7818], ["Ca", 0.9261, 0.1952, 0.7643], ["O", 0.1308, 0.4935, 0.7068], ["O", 0.4725, 0.4669, 0.453], ["O", 0.8598, 0.6842, 0.7107], ["O", 0.7018, 0.0778, 0.58], ["O", 0.3839, 0.3874, 0.9839], ["O", 0.7777, 0.1524, 0.6682], ["O", 0.2473, 0.0387, 0.9561], ["O", 0.2114, 0.2646, 0.8939], ["Ca", 0.6804, 0.9824, 0.7505], ["Si", 0.7638, 0.2985, 0.6828], ["O", 0.8329, 0.0634, 0.8088], ["O", 0.0002, 0.9524, 0.4522], ["O", 0.8818, 0.0188, 0.7278], ["O", 0.302, 0.7546, 0.9333], ["O", 0.7002, 0.0227, 0.9568], ["Si", 0.317, 0.1937, 0.8695], ["O", 0.9927, 0.0163, 0.5459], ["Ca", 0.0134, 0.8856, 0.5986], ["O", 0.616, 0.3352, 0.6732], ["O", 0.2645, 0.6319, 0.6573], ["O", 0.4033, 0.8967, 0.9914], ["Si", 0.9064, 0.0807, 0.6839], ["O", 0.1686, 0.5113, 0.8085], ["Ca", 0.2845, 0.6584, 0.8391], ["O", 0.5193, 0.7065, 0.9616], ["O", 0.4425, 0.7462, 0.4962], ["O", 0.9815, 0.4202, 0.855], ["Si", 0.5829, 0.0172, 0.5542], ["Si", 0.773, 0.5114, 0.9177], ["Ca", 0.7857, 0.1996, 0.9292], ["O", 0.4493, 0.1956, 0.8902], ["O", 0.0997, 0.2791, 0.7984], ["O", 0.4397, 0.5998, 0.8918], ["O", 0.6103, 0.1227, 0.4239], ["O", 0.2877, 0.2374, 0.456], ["O", 0.9131, 0.5292, 0.9312], ["Ca", 0.9249, 0.4887, 0.7175], ["Si", 0.4836, 0.5146, 0.5672], ["O", 0.4359, 0.4004, 0.5393], ["Si", 0.0196, 0.161, 0.5546], ["O", 0.252, 0.8492, 0.8129], ["O", 0.0656, 0.7417, 0.9576], ["O", 0.7469, 0.3024, 0.4481], ["O", 0.0316, 0.2278, 0.5118], ["Ca", 0.5069, 0.3905, 0.9159], ["O", 0.5054, 0.9426, 0.5881], ["O", 0.9638, 0.5111, 0.4506], ["O", 0.2158, 0.8204, 0.6158], ["O", 0.5578, 0.2376, 0.9615], ["O", 0.1839, 0.4269, 0.6302], ["O", 0.1342, 0.636, 0.8917], ["O", 0.7383, 0.2514, 0.5248], ["O", 0.2087, 0.5396, 0.9599], ["O", 0.8515, 0.393, 0.6577], ["O", 0.209, 0.0686, 0.7858], ["O", 0.8997, 0.0849, 0.8874], ["Ca", 0.6503, 0.7751, 0.8507], ["O", 0.4596, 0.2196, 0.6283], ["O", 0.569, 0.8268, 0.7814], ["O", 0.2937, 0.9339, 0.5068], ["O", 0.7899, 0.7837, 0.45], ["O", 0.8815, 0.8729, 0.9818], ["O", 0.1401, 0.1815, 0.5825], ["O", 0.5043, 0.4608, 0.6144], ["O", 0.7853, 0.3117, 0.7299], ["Ca", 0.43, 0.2268, 0.7013], ["Si", 0.1819, 0.6699, 0.9357], ["Ca", 0.098, 0.0952, 0.9136], ["O", 0.9719, 0.6757, 0.5951], ["O", 0.1942, 0.834, 0.6993], ["Ca", 0.8869, 0.371, 0.4937], ["Ca", 0.1608, 0.0823, 0.4846], ["Si", 0.5599, 0.6786, 0.7718], ["Si", 0.2346, 0.2178, 0.7877], ["Si", 0.1928, 0.9771, 0.8256], ["O", 0.6149, 0.6513, 0.7259], ["O", 0.4526, 0.9442, 0.4448], ["O", 0.0978, 0.6397, 0.5274], ["O", 0.8473, 0.3602, 0.9919], ["Ca", 0.4899, 0.0339, 0.9336], ["O", 0.4965, 0.0399, 0.7178], ["Ca", 0.7794, 0.4724, 0.8298], ["O", 0.2628, 0.0498, 0.863], ["O", 0.6813, 0.3142, 0.5986], ["Si", 0.9574, 0.6452, 0.5469]]}, "definitions": "The barrier for holes is the channel's valence edge less the insulator's, and that for electrons is the insulator's conduction edge less the channel's. By our own rule, the glass's valence edge passes over one filled level for every 20 anions, which in oxides usually puts it 0.2 to 0.7 eV under the highest, and with nitrogen can put it further. Its conduction edge passes over up to as many empty levels that are spread over fewer than ten atoms.", "run_times": ["r²SCAN and HSE06 on the channel's crystal in our DFT code (8 atoms): 26 s on 16 vCPUs (Intel Xeon).", "melt, quench and vibrations of the glass with PET-MAD, 6 runs (113 atoms): 1,828 to 2,548 s each on 4 vCPUs (AMD EPYC).", "r²SCAN relaxation of the glass in our DFT code, 6 runs (113 atoms): 233 to 663 s each on 16 vCPUs (AMD EPYC, Intel Xeon).", "levels of the glass in our DFT code, once with HSE06 and twice with dielectric-dependent PBE0, 6 runs (113 atoms): 206 to 513 s each on 16 vCPUs (AMD EPYC, Intel Xeon).", "melt and quench of the insulator on the channel with PET-MAD, 10 runs (229 atoms): 479 to 1,027 s each on 16 vCPUs (Intel Xeon).", "r²SCAN relaxation of the stack in our DFT code, 10 runs (229 atoms): 150 to 307 s each on 16 vCPUs (AMD EPYC, Intel Xeon)."]}